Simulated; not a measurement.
{"formula": "AgSbSe2F6", "space_group": "C2/c", "property": "electric field gradients and quadrupole couplings", "method": {"name": "r²SCAN", "program": "dft", "known_error": "In our tests on 74 crystals, 83 quadrupole couplings of various elements lay typically 10% from the measured ones, and within 25% four times in five, though small ones can be far off."}, "notes": ["The gradients are for atoms at rest. Vzz is the tensor's principal value of largest size. A coupling is the size of eQVzz/h, for the isotope's tabulated quadrupole moment Q (Stone, IAEA, INDC(NDS)-0833, 2021). A site's number counts its element's sites in the structure's order.", "Spin–orbit coupling is left out, which can move the gradients at and beside Sb. In our tests it moved some heavy elements' by next to nothing, and Bi's in Bi₂Se₃ by over half.", "The remaining notes are on the crystal's structure and ground state.", "r²SCAN puts Cu's and Ag's filled d levels too high, so such a compound's gap is typically 1 to 2 eV too narrow, and can close."], "values": {"sites": {"Ag1": {"Vzz_1e21_V_per_m2": -6.65, "asymmetry": 0.27}, "Ag2": {"Vzz_1e21_V_per_m2": -2.06, "asymmetry": 0.79}, "Sb1": {"Vzz_1e21_V_per_m2": -3.82, "asymmetry": 0.24, "Vzz_axis": "towards a neighbouring F", "isotope": "121Sb", "quadrupole_coupling_size_MHz": 50.1, "highest_NQR_line_MHz": 14.9}, "Sb2": {"Vzz_1e21_V_per_m2": -3.03, "asymmetry": 0.12, "Vzz_axis": "towards a neighbouring F", "isotope": "121Sb", "quadrupole_coupling_size_MHz": 39.8, "highest_NQR_line_MHz": 11.9}, "Sb3": {"Vzz_1e21_V_per_m2": -1.52, "asymmetry": 0.38, "Vzz_axis": "along b (towards a neighbouring F)", "isotope": "121Sb", "quadrupole_coupling_size_MHz": 19.9, "highest_NQR_line_MHz": 5.82}, "Se1": {"Vzz_1e21_V_per_m2": -60.8, "asymmetry": 0.24}, "Se2": {"Vzz_1e21_V_per_m2": -61.1, "asymmetry": 0.26}, "Se3": {"Vzz_1e21_V_per_m2": -55.1, "asymmetry": 0.26}, "F1": {"Vzz_1e21_V_per_m2": 16.0, "asymmetry": 0.06}, "F2": {"Vzz_1e21_V_per_m2": 15.4, "asymmetry": 0.08}, "F3": {"Vzz_1e21_V_per_m2": 16.2, "asymmetry": 0.06}, "F4": {"Vzz_1e21_V_per_m2": 16.5, "asymmetry": 0.03}, "F5": {"Vzz_1e21_V_per_m2": 14.6, "asymmetry": 0.19}, "F6": {"Vzz_1e21_V_per_m2": 15.9, "asymmetry": 0.08}, "F7": {"Vzz_1e21_V_per_m2": 16.2, "asymmetry": 0.08}, "F8": {"Vzz_1e21_V_per_m2": 15.4, "asymmetry": 0.09}, "F9": {"Vzz_1e21_V_per_m2": 16.8, "asymmetry": 0.02}, "F10": {"Vzz_1e21_V_per_m2": 15.5, "asymmetry": 0.12}}}, "structure": {"cell": {"a": 21.846, "b": 10.665, "c": 10.721, "beta": 118.8}, "sites": [["Ag", "4e", 0, 0.026, 0.25], ["Ag", "8f", 0.1686, 0.4756, 0.6555], ["Sb", "4c", 0.25, 0.25, 0], ["Sb", "4d", 0.25, 0.25, 0.5], ["Sb", "4e", 0, 0.4749, 0.25], ["Se", "8f", 0.0461, 0.1727, 0.6067], ["Se", "8f", 0.0673, 0.1616, 0.0873], ["Se", "8f", 0.1045, 0.0285, 0.5332], ["F", "4e", 0, 0.2974, 0.25], ["F", "4e", 0, 0.6524, 0.25], ["F", "8f", 0.0519, 0.4764, 0.4518], ["F", "8f", 0.0846, 0.474, 0.2407], ["F", "8f", 0.1653, 0.2874, 0.5024], ["F", "8f", 0.1694, 0.1514, 0.8953], ["F", "8f", 0.1931, 0.3803, 0.0102], ["F", "8f", 0.2056, 0.1182, 0.3692], ["F", "8f", 0.2251, 0.3644, 0.3469], ["F", "8f", 0.2397, 0.3202, 0.8277]], "relaxed_in": "r²SCAN", "starting_structure": "a measured one from the Crystallography Open Database"}, "ground_state": {"method": "r²SCAN", "program": "dft", "energy_above_hull_meV_per_atom": 0, "magnetic_order": "none"}, "notes_on_the_results": {"notes": ["By Löwdin's projections, Sb1's p orbital along the axis of Vzz holds 0.48 electrons, and the two across it 0.48 each on average; Sb2's p orbital along the axis of Vzz holds 0.49 electrons, and the two across it 0.49 each on average; Sb3's p orbital along the axis of Vzz holds 0.48 electrons, and the two across it 0.48 each on average. These counts move charge from anions to cations, so they compare only between sites with like neighbours, and to about 0.03 electron. In our tests an imbalance of under 0.2 electron followed the gradient poorly."]}, "run_times": {"this_property": ["r²SCAN single point with electric field gradients (60 atoms, 36 k-points): 44 s on 16 vCPUs (AMD EPYC).", "r²SCAN single point (60 atoms, 36 k-points): 85 s on 16 vCPUs (AMD EPYC).", "Together these used 34 vCPU-minutes."]}}